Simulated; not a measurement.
{"formula": "WMo3Te2Se6", "space_group": "P3m1", "property": "electronic permittivity and Born charges", "method": {"name": "HSE06 perturbation theory, with the ions held, on the structure from r²SCAN+rVV10", "program": "dft", "known_error": "In our tests of HSE06 on 19 crystals without moments, the electronic permittivity was typically 2% from the measured one, and at worst 35% too low."}, "notes": ["The indices and the reflectance, at normal incidence, hold well below the gap and above the vibrations, and the polarisability is by Clausius and Mossotti's relation. A single permittivity is a mean over directions, and the single index and the reflectance follow from the mean electronic permittivity. The principal indices are listed lowest first, and the birefringence is their spread.", "Tensors have x along a and y in the plane of a and b, and a Born tensor is that of the atom at its site's listed position, with a row for each direction of the field. An element's sites are numbered in the structure's order.", "The structure's stability wasn't tested in HSE06.", "The values leave out spin–orbit coupling.", "The remaining notes are on the crystal's structure and ground state.", "Without spin–orbit coupling, a narrow gap in r²SCAN+rVV10 of a compound of Sb, Te, Hg or Tl can be too wide as well as too narrow."], "caution": "Some of these results are doubtful; see the notes after them.", "structure": {"cell": {"a": 3.358, "c": 26.798}, "sites": [["W", "1a", 0, 0, 0], ["Mo", "1a", 0, 0, 0.4854], ["Mo", "1b", "1/3", "2/3", 0.243], ["Mo", "1b", "1/3", "2/3", 0.7423], ["Te", "1a", 0, 0, 0.6726], ["Te", "1a", 0, 0, 0.8119], ["Se", "1a", 0, 0, 0.1818], ["Se", "1a", 0, 0, 0.3042], ["Se", "1b", "1/3", "2/3", 0.0614], ["Se", "1b", "1/3", "2/3", 0.4243], ["Se", "1b", "1/3", "2/3", 0.5467], ["Se", "1b", "1/3", "2/3", 0.9386]], "relaxed_in": "r²SCAN+rVV10", "starting_structure": "a calculated one from the Alexandria database"}, "values": {"electronic_permittivity": 13.2, "refractive_index": 3.63, "principal_refractive_indices": [2.609, 4.046, 4.046], "birefringence": 1.438, "reflectance_below_the_gap": 0.323, "electronic_polarisability_Å3_per_formula_unit": 50.1, "electronic_permittivity_tensor": [[16.4, 0, 0], [0, 16.4, 0], [0, 0, 6.8]], "born_charges_e": [{"site": "W", "mean": -1.04, "tensor": [[-1.19, 0, 0], [0, -1.19, 0], [0, 0, -0.75]]}, {"site": "Mo1", "mean": -1.47, "tensor": [[-1.75, 0, 0], [0, -1.75, 0], [0, 0, -0.9]]}, {"site": "Mo2", "mean": -1.46, "tensor": [[-1.76, 0, 0], [0, -1.76, 0], [0, 0, -0.87]]}, {"site": "Mo3", "mean": -2.5, "tensor": [[-3.33, 0, 0], [0, -3.33, 0], [0, 0, -0.84]]}, {"site": "Te1", "mean": 1.24, "tensor": [[1.67, 0, 0], [0, 1.67, 0], [0, 0, 0.38]]}, {"site": "Te2", "mean": 1.25, "tensor": [[1.66, 0, 0], [0, 1.66, 0], [0, 0, 0.42]]}, {"site": "Se1", "mean": 0.73, "tensor": [[0.88, 0, 0], [0, 0.88, 0], [0, 0, 0.45]]}, {"site": "Se2", "mean": 0.73, "tensor": [[0.88, 0, 0], [0, 0.88, 0], [0, 0, 0.44]]}, {"site": "Se3", "mean": 0.51, "tensor": [[0.59, 0, 0], [0, 0.59, 0], [0, 0, 0.35]]}, {"site": "Se4", "mean": 0.73, "tensor": [[0.88, 0, 0], [0, 0.88, 0], [0, 0, 0.44]]}, {"site": "Se5", "mean": 0.75, "tensor": [[0.88, 0, 0], [0, 0.88, 0], [0, 0, 0.49]]}, {"site": "Se6", "mean": 0.52, "tensor": [[0.59, 0, 0], [0, 0.59, 0], [0, 0, 0.39]]}]}, "ground_state": {"method": "r²SCAN+rVV10", "program": "dft", "energy_above_hull_meV_per_atom": 25, "magnetic_order": "none"}, "notes_on_the_results": {"notes": ["Those differ slightly, which adds to the error of any difference between the runs, and can by itself fail a check.", "The field's k-mesh was a little too coarse. So HSE06's response is corrected by two thirds of the change that r²SCAN shows from that mesh to a converged one, since HSE06's electronic permittivity changed by about that share in our tests. Uncorrected, the mean electronic permittivity is 12.98.", "Where the gap without exact exchange is narrow or closed, as it is here, HSE06's electronic permittivity can be far off."]}, "run_times": {"this_property": ["HSE06 single point (12 atoms, 49 k-points): 58 s on 16 vCPUs (Intel Xeon).", "HSE06 DFPT permittivity and Born charges with their ground state (12 atoms, 49 k-points): 14 min on 32 vCPUs (Intel Xeon).", "r²SCAN DFPT permittivity and Born charges with their ground state (12 atoms, 49 k-points): 1.8 min on 16 vCPUs (Intel Xeon).", "r²SCAN DFPT permittivity and Born charges with their ground state (12 atoms, 225 k-points, further k-points of its own for the field's response): 66 s on 16 vCPUs (AMD EPYC).", "Together these used 8.7 vCPU-hours."]}}